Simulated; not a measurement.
{"formula": "SrEuTe2", "space_group": "R-3m", "property": "magnetic ground state among collinear orders", "method": {"name": "r²SCAN+rVV10", "program": "dft", "known_error": "On compounds whose moments are Eu's in our tests, it told rightly whether a magnet has a net moment or is an antiferromagnet in 40 of 65, gave a net moment to 25 of the 51 antiferromagnets, and gave moments to all 6 that have no magnetic order. Its competing phases and elements may have used any of our builds. Put on one zero, their energies agreed within 0.13 meV per atom in nine of ten, but about one magnetic run in fifty ended in another state."}, "notes": ["The moments are spins alone, and a site's is that within a sphere whose radius is about 0.4 of its atom's shortest bond.", "The values with spin–orbit coupling rest on a further run, with no atom moved and the spins started along c. All the others leave it out.", "The polarisation is averaged over about 0.1 eV.", "r²SCAN can make the volume of a compound of divalent Eu 5% too small."], "caution": "Some of these results are doubtful; see the notes after them.", "structure": {"cell": {"a": 4.662, "c": 22.867}, "sites": [["Sr", "3a", 0, 0, 0], ["Eu", "3b", 0, 0, 0.5], ["Te", "6c", 0, 0, 0.2483]], "relaxed_in": "r²SCAN+rVV10", "starting_structure": "a calculated one from the Materials Project"}, "values": {"magnetic_order": "ferromagnetic", "kind_of_order_is_decided_in_this_method": false, "net_moment_μB_per_formula_unit": 7.0, "magnetisation_T": 0.57, "site_moments_μB": {"Eu": 6.91, "Te": -0.04}, "spin_polarisation_at_fermi_level_percent": 100, "whole_band_gap_of_the_insulating_spin_eV": 2.01, "with_spin_orbit": {"sizes_of_spin_moments_μB": {"Eu": 6.87}, "net_spin_moment_μB_per_formula_unit": 6.98}, "without_it_on_the_same_k_points": {"sizes_of_spin_moments_μB": {"Eu": 6.91}, "net_spin_moment_μB_per_formula_unit": 7.0}, "list_of_orders": [{"order": "parallel spins", "energy_meV_per_magnetic_atom": 0}, {"order": "spins opposed in none of the Eu–Eu pairs at 4.66 Å and all at 8.08 Å", "energy_meV_per_magnetic_atom": 1.0}, {"order": "spins opposed in 2/3 of the Eu–Eu pairs at 4.66 Å and 2/3 at 8.08 Å", "energy_meV_per_magnetic_atom": 7.4}, {"order": "spins opposed in 2/3 of the Eu–Eu pairs at 4.66 Å and 1/3 at 8.08 Å", "energy_meV_per_magnetic_atom": 7.6}]}, "ground_state": {"method": "r²SCAN+rVV10", "program": "dft", "energy_above_hull_meV_per_atom": 6}, "notes_on_the_results": {"notes": ["By their coarse meshes of k-points, the list's energies can be several meV off.", "The magnetic order is undecided, since the lowest states are too close to rank with confidence. One of them has opposed spins and no net moment, and the values are for another.", "This is the lowest state found from eight collinear starts. The list's distances and energies, per Eu, are from rougher runs with fewer k-points, on the structure relaxed from parallel spins. With the two compared states relaxed and with the full k-points, the best other state lies 1.1 meV per Eu higher.", "It is a half-metal, with its gap in the minority spin. r²SCAN puts europium's filled 4f states too high, which often closes a gap, and then makes its magnetic order and spin polarisation unreliable. In that functional the crystal's electrons nearly fill whole bands, so the real one may well be a semiconductor.", "Spin–orbit coupling takes the ground state's density of states at the Fermi level from 0.10 to 1.10 per eV per atom. So large a change may come from a sharp peak, and is then unreliable.", "r²SCAN+rVV10 can choose the wrong magnetic order in a metal."]}}